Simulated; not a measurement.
{"formula": "SrNiIrB2", "space_group": "I-4m2", "property": "relaxed structure and formation energy", "method": {"name": "r²SCAN", "program": "dft", "known_error": "On alloys and other crystals with few anions or none in our tests, it missed measured formation enthalpies by 0.05 eV per atom and volumes by 1.5% on average. Its competing phases and elements may have used any of our builds. Put on one zero, their energies agreed within 0.13 meV per atom in nine of ten, but about one magnetic run in fifty ended in another state."}, "notes": ["A learned potential took the relaxation's first steps, and DFT finished it. No distortion of lower symmetry was looked for, except any that an order of spins or orbitals brings, so the crystal may be unstable against one.", "The values with spin–orbit coupling rest on a further run, with no atom moved. All the others leave it out.", "The hull is built from a list of measured and predicted phases of these elements, in the same method. Most of those were relaxed by a learned potential and then loosely by DFT, which in a few left the potential's cell as it was.", "In our tests the cohesive energies of 22 transition metals missed by 0.4 eV per atom on average, and a compound carries its elements' errors in proportion.", "The states at the Fermi level are averaged over about 0.1 eV.", "Our list of phases has no other structure of this formula, so none was compared."], "structure": {"cell": {"a": 3.688, "c": 10.97}, "sites": [["Sr", "2a", 0, 0, 0], ["Ni", "2c", 0, 0.5, 0.25], ["Ir", "2d", 0, 0.5, 0.75], ["B", "4e", 0, 0, 0.3356]], "relaxed_in": "r²SCAN", "before_relaxation": {"source": "a calculated one from the Alexandria database", "space_group": "I-4m2", "cell": {"a": 3.738, "c": 10.892}, "sites": [["Sr", "2a", 0, 0, 0], ["Ni", "2c", 0, 0.5, 0.25], ["Ir", "2d", 0, 0.5, 0.75], ["B", "4e", 0, 0, 0.3346]]}}, "values": {"formation_energy_eV_per_atom": -0.477, "energy_above_hull_meV_per_atom": 83, "cohesive_energy_eV_per_atom": 5.67, "band_gap_eV": 0.0, "states_at_fermi_level_per_eV_per_atom": 0.33, "unenhanced_sommerfeld_coefficient_mJ_per_K2_per_mol_of_atoms": 0.78, "density_g_per_cm3": 8.02, "volume_Å3_per_atom": 14.92, "magnetic_order": "none", "formation_energy_with_spin_orbit_eV_per_atom": -0.472, "band_gap_with_spin_orbit_eV": 0.0, "states_at_fermi_level_with_spin_orbit_per_eV_per_atom": 0.35, "dimensions_of_bonding": 3, "is_polar": false, "nearest_neighbours_Å": {"Ir–B": 2.07, "Ni–B": 2.07, "Sr–B": 3.17}, "neighbours": {"Sr": "8 B at 3.17 Å, 4 Ni at 3.30 Å, 4 Ir at 3.30 Å and 4 Sr at 3.69 Å [SrB₈ cube; 2 more B at 3.68 Å]", "Ni": "4 B at 2.07 Å, 4 Ir at 2.61 Å and 4 Sr at 3.30 Å [NiB₄ tetrahedron, angles 102 to 126°]", "Ir": "4 B at 2.07 Å, 4 Ni at 2.61 Å and 4 Sr at 3.30 Å [IrB₄ tetrahedron, angles 102 to 126°]", "B": "2 Ni at 2.07 Å, 2 Ir at 2.07 Å and 4 Sr at 3.17 Å"}, "shortest_distances_of_other_pairs_Å": {"Ni–Ni": 3.69, "Ir–Ir": 3.69}, "lowest_mixture_of_other_formulas": [{"formula": "SrIr2B2", "space_group": "Fddd", "share_of_atoms": 0.5, "formation_energy_eV_per_atom": -0.728, "structure_is_from": "the Materials Project"}, {"formula": "SrNi2B2", "space_group": "Cmcm", "share_of_atoms": 0.5, "formation_energy_eV_per_atom": -0.393, "structure_is_by_analogy": true}], "energy_above_that_mixture_meV_per_atom": 83}, "notes_on_the_results": {"notes": ["The formation energy is relative to fcc Sr (ferromagnetic in r²SCAN, unlike the real metal; the moments lower that metal by about 8 meV per Sr atom), ferromagnetic fcc Ni, fcc Ir and α-rhombohedral B.", "No lower state came from starting with parallel or opposed spins."]}, "run_times": {"relaxation_and_ground_state": ["The learned potential PET-OMat, first guess at the structure, which DFT may not use (5 atoms): 10 s on 4 vCPUs (AMD EPYC).", "r²SCAN single point, 9 runs: from 8 s (5 atoms, 576 k-points, light settings) to 30 s (10 atoms, 200 k-points, spin-polarised, light settings) on 4 vCPUs (Intel Xeon), summing to 2.2 min.", "r²SCAN single point (10 atoms, 288 k-points, spin-polarised, light settings): 40 s on 16 vCPUs (Intel Xeon).", "r²SCAN relaxation (5 atoms, 512 k-points, 5 steps): 16 s on 4 vCPUs (Intel Xeon).", "r²SCAN single point with band energies (5 atoms, 576 k-points, bands at 256 k-points): 27 s on 4 vCPUs (Intel Xeon).", "r²SCAN single point with density of states (5 atoms, 243 k-points, 1,944-point k-mesh for the density of states): 17 s on 4 vCPUs (Intel Xeon).", "r²SCAN+SOC single point with density of states (5 atoms, 243 k-points, 1,944-point k-mesh for the density of states): 16 s on 16 vCPUs (Intel Xeon).", "Together these used 28 vCPU-minutes."]}}